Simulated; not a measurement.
{"formula": "AlN", "space_group": "F-43m", "property": "a calculation that gave no result", "of": {"calculation": "a search for hops corrected by DFT", "settings": {"ion": "N", "by": "interstitial", "charge": 0, "directions": 1}}, "method": {"name": "a search for hops corrected by DFT, for the crystal as relaxed in r²SCAN", "program": "UPET 0.3.1, and the DFT code"}, "notes": ["The remaining notes are on the crystal's structure and ground state.", "The gap in r²SCAN is typically 20 to 30% too narrow, by our tests."], "caution": "The crystal's structure or ground state is in some doubt; see the notes after the results.", "structure": {"cell": {"a": 4.37}, "sites": [["Al", "4a", 0, 0, 0], ["N", "4c", 0.25, 0.25, 0.25]], "relaxed_in": "r²SCAN", "starting_structure": "a calculated one from the Materials Cloud three-dimensional crystals database, as copied in the data set Massive Atomic Diversity"}, "ground_state": {"method": "r²SCAN", "program": "dft", "energy_above_hull_meV_per_atom": 24, "magnetic_order": "none"}, "notes_on_the_results": {"notes": ["No barrier is given for interstitial N in a neutral cell, since one candidate hop's saddle wasn't reached or wasn't sought, and the learned potential's rough energy halfway along it, 0.00 eV in this supercell, leaves open that this hop gives a lower path, once 0.05 eV is allowed for that energy's error. The search ran in the learned potential PET-MAD, in a supercell of 54 atoms that repeats every 9.3 Å, with the crystal's lattice held. The supercell is neutral, but its interstitial may pass charge to the crystal's bands, and a real one may be charged. As the potential relaxes it, without DFT, the interstitial is at (0.10, 0.25, 0.25), with 2 Al at 1.83 Å and 1 N at 1.30 Å. Energies are counted from the interstitial's lowest form, and the potential's values, with the same correction for the cell's size, are in brackets. Those values, all of the potential's other figures below and the lengths of the hops come from structures that the potential relaxed and DFT didn't. The hop calculated in r²SCAN is one of 2.66 Å, with its saddle at 1.82 eV (1.64). The potential's own energies, on structures that it relaxed and DFT didn't, give 1.64 eV. Taken as they stand, DFT's give a path in all three directions at 1.82 eV, which includes +0.11 eV for the cell's size, from structures that the potential relaxed and DFT didn't. That figure is at best an upper limit, and doesn't count as a value. For such a defect a potential can be much farther from DFT than for a simple ion in a salt. In the supercell the potential has 1.53 eV for the saddle that limits its own easiest path, and on the same structures, with no atom moved, a second potential, PET-OMat, has 1.73 eV.", "The remaining notes are on the crystal's structure and ground state.", "The crystal lies 24 meV per atom above another structure of this formula, a measured one (COD 9008860) in space group P6_3mc."]}, "run_times": {"this_calculation": ["The learned potential PET-MAD, relaxations and nudged elastic bands for an interstitial's hops, then single points of the smaller cell in PET-OMat (55 atoms, at least 22 paths, minima and saddles relaxed again with 325 atoms): 2.4 h on 16 vCPUs (AMD EPYC).", "The learned potential PET-MAD, finite-difference Hessian to precondition DFT's steps, 2 runs (55 atoms): 53 to 54 s each on 4 vCPUs (AMD EPYC).", "r²SCAN single point, 14 runs (55 atoms, 1 k-point, spin-polarised): 14 to 27 s each on 4 vCPUs (AMD EPYC), summing to 3.8 min.", "Together these used 39 vCPU-hours."]}}